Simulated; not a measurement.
{"material": "amorphous Ti₀.₇Si₀.₃O₂ on monolayer MoS₂", "family": "amorphous insulators on monolayer channels", "design": {"channel": "MoS2", "host": "Ti", "guest": "Si", "share": 0.3, "nitrogen": 0}, "what": "one periodic stack of amorphous Ti₀.₇Si₀.₃O₂ and monolayer MoS₂, with two interfaces", "formula": "Mo12Ti28H8O84S24Si12", "method": "A stack is periodic, with one perfect trigonal prismatic sheet of 12 formula units between the two faces of a film of the insulator. The film was melted and quenched alone by the learned potential PET-MAD, with every mass set to 25 u, and four hydrogens on each face, which extra anions balance (two H₂O in an oxide). Restraints kept it within 21 Å, the anions apart, and each hydrogen on an anion near its face. That potential, with D3's dispersion, laid the sheet on the film and set the stack's height. Then r²SCAN+rVV10 relaxed its atoms for up to about eight steps at Γ, and r²SCAN at one other k-point lined up the sheet and the film's middle by the potentials at their atoms. The insulator's edges are medians over 6 cells of the glass alone, which PET-MAD quenched and r²SCAN relaxed. They are from PBE0 with 1/ε∞ of exact exchange, in one snapshot of PET-MAD's zero-point and 300 K vibrations. The sheet is cut from the 2H crystal, as r²SCAN+rVV10 relaxes that. Its edges are the free sheet's in HSE06, each moved as spin–orbit coupling moves r²SCAN's. The code is our DFT code, but for the crystal, the spin–orbit shifts and the glass's ε∞, which are VASP's.", "check_against_measurements": {"summary": "This method failed its check, against 20 barriers for holes by photoemission on MoS₂ and WS₂ of one or more layers. A change of insulator was 1.31 eV off (root mean square), where 0.5 was allowed and predicting no change gives 1.28. The values were 1.0 eV off, and the worst, one each of TiO₂ and ZnO, 2.5 eV. Three changes of channel on silica were 0.95 eV off, against 0.57. Six conduction edges by internal photoemission were from 0.4 eV too low to 1.4 eV too high. These figures are from before hydrogen was tethered to the anions in the melt. The channel's gap, which the barrier for electrons subtracts, is unchecked, as are the density, the permittivity and the bonds.", "properties": {}}, "caveats": ["The barriers rest on the dipoles of the film's faces, which the potential and the assumed amount of hydrogen set, and the standard errors leave that out. The potential feels no long-range field, and nothing keeps a film unpolarised. So a stack's barriers are for the film's middle, between faces whose own can differ by 2 eV. An insulator that is grown on a sheet may meet it quite differently, and its screening of the sheet's gap isn't included.", "A stack has a gap if r²SCAN gives it over 0.3 eV at its one k-point. The others are averaged in, and the mean is unsound if they are the majority.", "By our own rule, a cell is partly crystallised if its cations' strongest Bragg peak is over half a perfect crystal's. Glassy ones have 0.15 to 0.4 of it, and some lie between.", "The hybrid's gaps of these glasses can miss those of real films by about 2 eV either way. Silica's is 9.9 eV against a measured 8.9 (Afanas'ev and Stesmans, 2000).", "The quick quench leaves defects in some films, such as molecules of water, or silicon with under four anions."], "against_photoemission": "This very pair wasn't compared. In the check's TiO₂ on monolayer MoS₂, the barrier for holes is within 0.1 eV of one group's measured value. In the check's TiO₂ on multilayer MoS₂, the barrier for holes is 2.49 eV above one group's measured value. Those two groups' measurements conflict by about 2.5 eV, once the calculated change with thickness is allowed for. This design may miss by another amount.", "this_stack": {"electron_barrier_ev": 1.468, "hole_barrier_ev": 2.348, "r2scan_gap_at_one_k_point_ev": 2.141}, "mean_of_all_stacks": {"electron_barrier_ev": 1.023, "hole_barrier_ev": 2.79, "percent_with_a_gap": 100.0}, "partly_crystallised": false, "strongest_bragg_peak_of_the_cations": 0.239, "closest_pair_across_without_hydrogen": {"atoms": "S–O", "angstrom": 3.14}, "hydrogens_on_no_anion": 0, "oxygens_with_two_or_more_hydrogens": 1, "silicons_with_under_four_anions": 0, "quench_ps": 14.1, "structure_from_learned_potential": {"lattice_angstrom": [[11.0, 0.0, 0.0], [-5.5, 9.526, 0.0], [0.0, 0.0, 26.798]], "sites_fractional": [["Mo", 0.1625, 0.6625, 0.0603], ["S", 0.8302, 0.3294, 0.0021], ["S", 0.8283, 0.3294, 0.1181], ["Mo", 0.3271, 0.9933, 0.0596], ["S", 0.9965, 0.6628, 0.0019], ["S", 0.9956, 0.6633, 0.1178], ["Mo", 0.1626, 0.1617, 0.0605], ["S", 0.829, 0.8292, 0.0019], ["S", 0.8294, 0.8292, 0.1178], ["Mo", 0.3284, 0.4953, 0.061], ["S", 0.9971, 0.1632, 0.0028], ["S", 0.9954, 0.162, 0.1185], ["Mo", 0.4942, 0.8284, 0.0603], ["S", 0.1628, 0.4955, 0.0027], ["S", 0.162, 0.4963, 0.1187], ["Mo", 0.4955, 0.329, 0.0598], ["S", 0.1619, 0.9956, 0.0018], ["S", 0.1619, 0.9945, 0.118], ["Mo", 0.6619, 0.6624, 0.06], ["S", 0.3283, 0.3293, 0.0025], ["S", 0.3302, 0.3288, 0.1185], ["Mo", 0.8291, 0.9957, 0.0601], ["S", 0.4932, 0.661, 0.0031], ["S", 0.4958, 0.6629, 0.1184], ["Mo", 0.6626, 0.1619, 0.0596], ["S", 0.3283, 0.8277, 0.002], ["S", 0.3283, 0.829, 0.1182], ["Mo", 0.8295, 0.4963, 0.0598], ["S", 0.4951, 0.1617, 0.0018], ["S", 0.4941, 0.1601, 0.1166], ["Mo", 0.996, 0.8291, 0.0598], ["S", 0.6624, 0.4959, 0.0017], ["S", 0.6626, 0.4961, 0.1178], ["Mo", 0.9961, 0.3292, 0.0606], ["S", 0.6618, 0.9947, 0.0021], ["S", 0.6621, 0.996, 0.1179], ["Ti", 0.6725, 0.3209, 0.6864], ["O", 0.946, 0.9379, 0.7252], ["Si", 0.8565, 0.2861, 0.3307], ["O", 0.2977, 0.3071, 0.5282], ["O", 0.7117, 0.9484, 0.7103], ["O", 0.5986, 0.4831, 0.5273], ["O", 0.0727, 0.1611, 0.8061], ["O", 0.4954, 0.0058, 0.5488], ["O", 0.1121, 1.0, 0.5755], ["O", 0.6125, 0.747, 0.6294], ["Ti", 0.7537, 0.8062, 0.5839], ["Ti", 0.5672, 0.3567, 0.8064], ["Ti", 0.4932, 0.8383, 0.5252], ["O", 0.5923, 0.8874, 0.3945], ["Ti", 0.0576, 0.6866, 0.5111], ["O", 0.5862, 0.7717, 0.7853], ["Ti", 0.5553, 0.5853, 0.4885], ["Ti", 0.0264, 0.7535, 0.2959], ["Ti", 0.2338, 0.2324, 0.7709], ["Ti", 0.8983, 0.0496, 0.8334], ["O", 0.9882, 0.2894, 0.3025], ["Si", 0.9545, 0.3155, 0.6753], ["Ti", 0.2243, 0.5469, 0.4569], ["O", 0.2757, 0.3197, 0.3415], ["O", 0.191, 0.8142, 0.2578], ["O", 0.6147, 0.7456, 0.5307], ["O", 0.2514, 0.1023, 0.4259], ["O", 0.708, 0.4483, 0.6387], ["Ti", 0.4769, 0.1303, 0.6001], ["O", 0.5627, 0.4423, 0.2955], ["Ti", 0.7297, 0.4829, 0.5723], ["Ti", 0.6636, 0.7133, 0.8331], ["Si", 0.8472, 0.7008, 0.4364], ["Si", 0.9733, 0.5528, 0.389], ["O", 0.8025, 0.6793, 0.5844], ["O", 0.3943, 0.8168, 0.3204], ["O", 0.0797, 0.6071, 0.4364], ["O", 0.8921, 0.6688, 0.49], ["O", 0.2624, 0.5249, 0.2843], ["O", 0.8409, 0.7263, 0.2945], ["Ti", 0.9679, 0.3763, 0.5487], ["O", 0.9436, 0.5845, 0.2385], ["O", 0.3155, 0.9738, 0.6166], ["Ti", 0.1693, 0.3366, 0.2919], ["Ti", 0.5828, 0.2829, 0.2845], ["O", 0.5716, 0.6998, 0.8906], ["Si", 0.4456, 0.6548, 0.6206], ["O", 0.1746, 0.2494, 0.6162], ["Ti", 0.45, 0.4016, 0.3667], ["Si", 0.1505, 0.8961, 0.6068], ["O", 0.3763, 0.8069, 0.4702], ["O", 0.8791, 0.9744, 0.6327], ["O", 0.4, 0.4969, 0.6019], ["O", 0.0781, 0.8718, 0.6614], ["O", 0.0169, 0.2263, 0.5394], ["O", 0.8443, 0.5844, 0.3978], ["O", 0.1571, 0.3635, 0.4448], ["O", 0.8329, 0.254, 0.5023], ["O", 0.9113, 0.3858, 0.38], ["Si", 0.6295, 0.9278, 0.7632], ["Si", 0.0993, 0.9457, 0.7156], ["O", 0.5538, 0.7064, 0.2716], ["O", 0.5971, 0.3094, 0.2181], ["Ti", 0.4466, 0.138, 0.4165], ["O", 0.3753, 0.2588, 0.8116], ["Ti", 0.2402, 0.2629, 0.4656], ["O", 0.621, 0.1232, 0.428], ["Ti", 0.6246, 0.1523, 0.5058], ["O", 0.4928, 0.9433, 0.7583], ["O", 0.959, 0.1769, 0.6944], ["Si", 0.105, 0.9693, 0.4508], ["Ti", 0.6517, 0.6359, 0.2999], ["Ti", 0.3071, 0.9309, 0.3064], ["O", 0.1531, 0.8742, 0.7552], ["O", 0.1239, 0.5343, 0.5188], ["O", 0.2509, 0.6568, 0.7768], ["O", 0.4222, 0.3934, 0.4339], ["O", 0.1783, 0.2531, 0.2363], ["O", 0.8408, 0.8648, 0.8402], ["O", 0.5301, 0.5991, 0.3553], ["O", 0.0968, 0.4529, 0.6935], ["O", 0.1473, 0.8713, 0.4831], ["O", 0.4005, 0.7353, 0.58], ["O", 0.3755, 0.6469, 0.6747], ["Ti", 0.4074, 0.6608, 0.3181], ["Ti", 0.0247, 0.0975, 0.586], ["O", 0.7454, 0.125, 0.3448], ["O", 0.2901, 0.4121, 0.7489], ["O", 0.101, 0.7555, 0.574], ["O", 0.6896, 0.6735, 0.4401], ["O", 0.0458, 0.6327, 0.3374], ["O", 0.6473, 0.2743, 0.8404], ["O", 0.0669, 0.0845, 0.4752], ["Si", 0.327, 0.3315, 0.5889], ["O", 0.3849, 0.5825, 0.4867], ["O", 0.6446, 0.2693, 0.5592], ["O", 0.9399, 0.3224, 0.6154], ["O", 0.309, 0.8775, 0.8431], ["O", 0.4197, 0.2619, 0.6043], ["O", 0.5935, 0.3493, 0.7411], ["Ti", 0.8727, 0.0938, 0.4943], ["O", 0.7703, 0.3368, 0.2951], ["O", 0.8489, 0.0828, 0.4261], ["O", 0.3178, 0.6329, 0.3897], ["Ti", 0.2611, 0.5436, 0.7234], ["O", 0.8962, 0.499, 0.5509], ["O", 0.9643, 0.8594, 0.4193], ["O", 0.3632, 0.9622, 0.384], ["O", 0.1396, 0.9154, 0.3288], ["Si", 0.8704, 0.0062, 0.6924], ["O", 0.6709, 0.9945, 0.5014], ["O", 0.5164, 0.2725, 0.3662], ["O", 0.8679, 0.9638, 0.5408], ["O", 0.5688, 0.1517, 0.6571], ["O", 0.4824, 0.184, 0.4804], ["O", 0.8301, 0.3218, 0.7047], ["O", 0.644, 0.5419, 0.8236], ["O", 0.2112, 0.1152, 0.7194], ["O", 0.4397, 0.1024, 0.2834], ["O", 0.9005, 0.1224, 0.894], ["Si", 0.7059, 0.0545, 0.3998], ["Ti", 0.4069, 0.8247, 0.402], ["Ti", 0.3059, 0.8622, 0.7828], ["O", 0.7497, 0.0449, 0.8008], ["H", 0.8827, 0.4911, 0.2526], ["H", 0.0232, 0.5839, 0.2237], ["H", 0.549, 0.2355, 0.1938], ["H", 0.259, 0.2621, 0.2171], ["H", 0.5667, 0.6422, 0.9183], ["H", 0.2416, 0.623, 0.8104], ["H", 0.6615, 0.1968, 0.8328], ["H", 0.8198, 0.0843, 0.9155]]}, "structure_after_r2scan": {"lattice_angstrom": [[11.0, 0.0, 0.0], [-5.5, 9.526, 0.0], [0.0, 0.0, 26.798]], "sites_fractional": [["Mo", 0.1774, 0.64, 0.0574], ["S", 0.8441, 0.3066, 0.9992], ["S", 0.8433, 0.3068, 0.1159], ["Mo", 0.3428, 0.9725, 0.0572], ["S", 0.0106, 0.6401, 0.9991], ["S", 0.0107, 0.6401, 0.1154], ["Mo", 0.1769, 0.1396, 0.0579], ["S", 0.8439, 0.8071, 0.999], ["S", 0.8438, 0.8067, 0.1158], ["Mo", 0.3429, 0.4728, 0.058], ["S", 0.0115, 0.1403, 0.9996], ["S", 0.0098, 0.1395, 0.1161], ["Mo", 0.5098, 0.8069, 0.0575], ["S", 0.1768, 0.4726, 0.9994], ["S", 0.1765, 0.4735, 0.1161], ["Mo", 0.5109, 0.3073, 0.0576], ["S", 0.1767, 0.9736, 0.9991], ["S", 0.1768, 0.9725, 0.1159], ["Mo", 0.6775, 0.6402, 0.0574], ["S", 0.3433, 0.3065, 0.9996], ["S", 0.3441, 0.3066, 0.1161], ["Mo", 0.844, 0.9734, 0.0575], ["S", 0.5093, 0.639, 1.0], ["S", 0.5106, 0.6405, 0.1159], ["Mo", 0.6774, 0.1403, 0.0574], ["S", 0.3434, 0.8064, 0.9989], ["S", 0.3434, 0.8066, 0.1158], ["Mo", 0.8436, 0.4733, 0.0573], ["S", 0.5103, 0.1403, 0.9992], ["S", 0.5096, 0.1388, 0.1151], ["Mo", 0.0103, 0.8069, 0.0574], ["S", 0.6771, 0.4734, 0.999], ["S", 0.678, 0.4745, 0.1156], ["Mo", 0.0102, 0.3064, 0.0578], ["S", 0.6771, 0.9734, 0.9993], ["S", 0.677, 0.9734, 0.1157], ["Ti", 0.6756, 0.3401, 0.6881], ["O", 0.9333, 0.9385, 0.7251], ["Si", 0.8539, 0.2879, 0.3291], ["O", 0.2955, 0.3036, 0.5292], ["O", 0.7019, 0.9555, 0.7064], ["O", 0.5992, 0.4953, 0.5316], ["O", 0.0569, 0.152, 0.8081], ["O", 0.486, 0.0254, 0.549], ["O", 0.1109, 0.0045, 0.575], ["O", 0.6125, 0.7403, 0.631], ["Ti", 0.7553, 0.8179, 0.5861], ["Ti", 0.5516, 0.359, 0.8066], ["Ti", 0.4933, 0.8634, 0.5307], ["O", 0.5899, 0.8962, 0.3981], ["Ti", 0.0616, 0.6894, 0.5136], ["O", 0.569, 0.7668, 0.7774], ["Ti", 0.5649, 0.6083, 0.4944], ["Ti", 0.0254, 0.7585, 0.299], ["Ti", 0.219, 0.2297, 0.773], ["Ti", 0.8786, 0.042, 0.8336], ["O", 0.9862, 0.2936, 0.3004], ["Si", 0.9543, 0.3252, 0.6781], ["Ti", 0.2239, 0.5444, 0.457], ["O", 0.2712, 0.3157, 0.3342], ["O", 0.1887, 0.8194, 0.2597], ["O", 0.6118, 0.7644, 0.5332], ["O", 0.246, 0.0987, 0.4273], ["O", 0.7144, 0.4688, 0.6399], ["Ti", 0.4782, 0.1492, 0.6027], ["O", 0.5674, 0.4506, 0.2948], ["Ti", 0.7382, 0.5006, 0.5736], ["Ti", 0.6342, 0.7131, 0.8309], ["Si", 0.8462, 0.699, 0.4386], ["Si", 0.9706, 0.5521, 0.39], ["O", 0.8159, 0.7006, 0.5836], ["O", 0.392, 0.8217, 0.3244], ["O", 0.0772, 0.6041, 0.4374], ["O", 0.8918, 0.6654, 0.4919], ["O", 0.2626, 0.5365, 0.2853], ["O", 0.8415, 0.7361, 0.3008], ["Ti", 0.9731, 0.3851, 0.5511], ["O", 0.9342, 0.5947, 0.2401], ["O", 0.3167, 0.9932, 0.6212], ["Ti", 0.1684, 0.3471, 0.2875], ["Ti", 0.5796, 0.2843, 0.2834], ["O", 0.53, 0.7169, 0.8823], ["Si", 0.4446, 0.6617, 0.6232], ["O", 0.174, 0.2543, 0.6175], ["Ti", 0.443, 0.3968, 0.3623], ["Si", 0.1527, 0.9055, 0.6082], ["O", 0.3774, 0.8026, 0.4753], ["O", 0.8784, 0.9856, 0.6331], ["O", 0.3869, 0.5067, 0.599], ["O", 0.0711, 0.8772, 0.6611], ["O", 0.0207, 0.2354, 0.5398], ["O", 0.8409, 0.5821, 0.3998], ["O", 0.1499, 0.3606, 0.4441], ["O", 0.8382, 0.27, 0.5038], ["O", 0.9075, 0.3861, 0.3787], ["Si", 0.6156, 0.9271, 0.7589], ["Si", 0.0879, 0.9484, 0.7159], ["O", 0.5558, 0.7158, 0.2759], ["O", 0.5787, 0.3083, 0.2167], ["Ti", 0.4461, 0.1542, 0.4174], ["O", 0.3607, 0.2481, 0.8116], ["Ti", 0.2362, 0.2621, 0.4659], ["O", 0.6244, 0.1379, 0.4295], ["Ti", 0.6281, 0.1724, 0.5071], ["O", 0.4799, 0.9446, 0.7543], ["O", 0.9527, 0.1839, 0.6978], ["Si", 0.1018, 0.968, 0.4525], ["Ti", 0.6527, 0.6423, 0.3032], ["Ti", 0.3067, 0.9332, 0.3079], ["O", 0.1404, 0.8757, 0.7554], ["O", 0.1302, 0.5405, 0.5203], ["O", 0.2453, 0.6624, 0.7801], ["O", 0.4066, 0.3619, 0.4277], ["O", 0.1826, 0.2786, 0.2285], ["O", 0.8151, 0.856, 0.8394], ["O", 0.5241, 0.5962, 0.3575], ["O", 0.0994, 0.4602, 0.6962], ["O", 0.1468, 0.871, 0.4842], ["O", 0.4078, 0.7561, 0.5857], ["O", 0.378, 0.6494, 0.6782], ["Ti", 0.4065, 0.6656, 0.3211], ["Ti", 0.0268, 0.1049, 0.5864], ["O", 0.7437, 0.1276, 0.3451], ["O", 0.2836, 0.4151, 0.7545], ["O", 0.1135, 0.7663, 0.5758], ["O", 0.6909, 0.6781, 0.4427], ["O", 0.0436, 0.6343, 0.3387], ["O", 0.6395, 0.2828, 0.8394], ["O", 0.0639, 0.0843, 0.4766], ["Si", 0.325, 0.3407, 0.589], ["O", 0.3846, 0.5627, 0.4825], ["O", 0.6496, 0.2868, 0.561], ["O", 0.9413, 0.3271, 0.6179], ["O", 0.309, 0.8954, 0.8416], ["O", 0.4263, 0.2836, 0.6079], ["O", 0.5859, 0.362, 0.7409], ["Ti", 0.8728, 0.1058, 0.496], ["O", 0.7672, 0.3371, 0.2927], ["O", 0.8452, 0.0898, 0.4284], ["O", 0.3165, 0.6387, 0.3924], ["Ti", 0.2619, 0.5497, 0.7278], ["O", 0.9064, 0.511, 0.5551], ["O", 0.9626, 0.8575, 0.421], ["O", 0.3694, 0.973, 0.3882], ["O", 0.1422, 0.9166, 0.3333], ["Si", 0.8639, 0.0137, 0.6928], ["O", 0.6711, 0.0143, 0.5068], ["O", 0.5164, 0.2728, 0.3613], ["O", 0.8656, 0.9737, 0.5415], ["O", 0.5771, 0.1711, 0.658], ["O", 0.4896, 0.2059, 0.4808], ["O", 0.8326, 0.3392, 0.7067], ["O", 0.6133, 0.5399, 0.8264], ["O", 0.1982, 0.1182, 0.7198], ["O", 0.4405, 0.1016, 0.283], ["O", 0.8715, 0.1096, 0.8942], ["Si", 0.704, 0.0645, 0.4011], ["Ti", 0.405, 0.8317, 0.4061], ["Ti", 0.2966, 0.8671, 0.7819], ["O", 0.7344, 0.0387, 0.7982], ["H", 0.8777, 0.4996, 0.2534], ["H", 0.0098, 0.5969, 0.221], ["H", 0.5317, 0.2287, 0.1944], ["H", 0.2617, 0.2972, 0.2076], ["H", 0.5158, 0.6753, 0.915], ["H", 0.249, 0.6358, 0.8142], ["H", 0.6463, 0.2003, 0.8323], ["H", 0.7868, 0.0666, 0.9141]]}, "definitions": "The barrier for holes is the channel's valence edge less the insulator's, and that for electrons is the insulator's conduction edge less the channel's. By our own rule, the glass's valence edge passes over one filled level for every 20 anions, which in oxides usually puts it 0.2 to 0.7 eV under the highest, and with nitrogen can put it further. Its conduction edge passes over up to as many empty levels that are spread over fewer than ten atoms.", "run_times": ["r²SCAN and HSE06 on the channel in our DFT code, 2 runs (3 to 12 atoms): 8 to 30 s each on 16 vCPUs (AMD EPYC, Intel Xeon).", "melt, quench and vibrations of the glass with PET-MAD, 6 runs (108 atoms): 1,566 to 6,342 s each on 4 vCPUs (AMD EPYC, Intel Xeon).", "r²SCAN relaxation of the glass in our DFT code, 6 runs (108 atoms): 240 to 844 s each on 16 vCPUs (AMD EPYC, Intel Xeon).", "levels of the glass in our DFT code, once with HSE06 and twice with dielectric-dependent PBE0, 6 runs (108 atoms): 323 to 597 s each on 16 vCPUs (AMD EPYC, Intel Xeon).", "melt and quench of the film with PET-MAD, 16 runs (132 atoms): 2,001 to 2,601 s each on 4 vCPUs (AMD EPYC).", "relaxation of the sheet on the film with PET-MAD and D3, 16 runs (168 atoms): 571 to 911 s each on 4 vCPUs (AMD EPYC).", "r²SCAN+rVV10 relaxation of the stack in our DFT code, 16 runs (168 atoms): 74 to 304 s each on 16 vCPUs (AMD EPYC, Intel Xeon)."]}